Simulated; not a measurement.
{"material": "amorphous SiO₂/largely crystalline HfO₂ with an oxide layer of 75% Sc and 25% Gd", "family": "dipole layers between amorphous silica and largely crystalline hafnia", "design": {"dopant": "Sc", "codopant": "Gd", "share": 25}, "added_cations_1e14_per_cm2": {"Gd": 1.81, "Sc": 5.44}, "method": "Learned potentials made this structure. NEP89 quenched the two films, and PET-MAD relaxed them, and then, with every mass set to 25 u, melted the middle of the stack at 5000 K, held it at 3200 K for 4.5 ps, cooled it to 1400 K in 9 ps and then to 100 K, and relaxed it. r²SCAN in VASP at 420 eV (PAW, Γ point, dipole correction) then relaxed it for up to 12 steps, towards 0.12 eV/Å. Atoms tagged 0 stayed where the potentials put them, and those tagged 2 moved as one body. A threshold shift is the vacuum step of a blank, which is the same stack with a layer of HfO₂, less this stack's. The learned potential is poor for open 4f shells, so it melted Y in place of Gd, and only the DFT relaxation tells the two apart. There Gd is trivalent, with its 4f electrons held in the core, so their levels are left out of the gap. Our DFT code has no PAW file of Eu, Gd or Yb with 4f in the core, so VASP calculated these cells. The undoped ones are our DFT code's.", "check_against_measurements": "This method missed its check: for six elements, differences between mean shifts were 0.32 V off, where 0.25 was allowed and predicting no change gives 0.44. That supports a large change's direction, and not its size. The other quantities are unchecked. Measured with Gd alone, in other stacks: about −0.35 V from a cap of unknown dose, though +0.11 V without the gate's silicon overlayer (Caraveo-Frescas et al., Applied Physics Letters, 2012). Measured with Sc alone, in other stacks: −0.05 V for a whole film of its oxide, with fixed charge taken out (Adachi et al., ECS Transactions 11(4), 157, 2007).", "limits": "There is no silicon channel, gate metal or fixed charge, and the layer was put at the interface by hand. The potentials have no explicit long-range electrostatics. PET-MAD's energies favour large dipoles more than r²SCAN's do, so it probably exaggerates differences between layers. The slab's free faces can set its gap. The melt's height is fixed by an assumed volume for each oxide, which the added thickness mostly repeats.", "note": "This is one small glass. Its step scatters from glass to glass by 0.6 to 1.2 V, depending on the layer, so only the mean of many is a prediction. A state's shares are of its weight inside VASP's PAW spheres, and another division would give other shares.", "zero_of_the_shifts": "The blank only adds HfO₂ to HfO₂, which should shift nothing, yet its vacuum step lies 0.26 ± 0.05 V from that of the stack with no layer, for an unknown cause. So the zero of these shifts is unsure by about that much, and those from the blank were mostly more negative than the measured ones.", "threshold_shift_of_all_cells_V": {"mean": -0.302, "standard_error": 0.073, "cells": 128, "mean_from_the_stack_with_no_layer": -0.037}, "r2SCAN": {"vacuum_step_hafnia_less_silica_eV": -1.175, "slab_gap_eV": 4.013, "highest_filled_state_shares": {"O": 0.89, "Si": 0.0, "Hf": 0.01, "Sc": 0.05, "Gd": 0.06}, "lowest_empty_state_shares": {"O": 0.14, "Si": 0.0, "Hf": 0.84, "Sc": 0.01, "Gd": 0.01}, "threshold_shift_V": -0.413, "largest_force_left_eV_per_angstrom": 0.28, "dopants": {"Gd": {"effective_coordination_number": 4.78, "oxygen_bond_angstrom": 2.313, "share_of_its_oxygens_on_Si": 0.69, "share_of_its_oxygens_on_Hf": 0.38}, "Sc": {"effective_coordination_number": 4.51, "oxygen_bond_angstrom": 2.074, "share_of_its_oxygens_on_Si": 0.5, "share_of_its_oxygens_on_Hf": 0.58}}, "Si_O_Si_bridges": 39, "oxygens_on_one_Si": 18, "O_O_bonds": 0}, "structure_from_the_learned_potentials": {"cell_angstrom": [10.5, 10.5, 29.0], "elements": "O Si O O Si O O O O O O O Si Si O O Si Si O O Si O O O O O O Si Si O Si Si O Si Si Si O Si O O O Si Si O O O O O Si Si O O Si Si O O O O O O Si O O O O Si O O O O Si O O O O Hf O O Hf O O O O O O O Hf O O O O O O Hf O O O O Hf O O O Hf Hf O O Hf Hf O O O O O O O O Hf O Hf O Hf Hf O Hf O Hf O Hf O Hf Hf O Hf O O Hf O Hf Hf O O Hf O Hf Sc O O O O Gd Sc O Gd O Sc Sc O O O O O Sc O Sc", "tags": "11101010001001110000010010011111101100010101111100010010000101001011001012222211221111222121212211221211112221111112122212222121211121212221121111111111111111111111", "positions_angstrom": [[2.477, 5.665, 10.069], [2.241, 6.715, 11.281], [2.139, 1.28, 12.034], [10.174, 3.996, 5.322], [8.627, 2.905, 10.452], [6.128, 1.006, 5.8], [5.938, 1.07, 10.497], [4.032, 7.667, 8.423], [0.287, 7.834, 7.638], [8.171, 8.088, 7.987], [5.966, 9.068, 12.219], [9.475, 1.37, 5.713], [5.433, 10.312, 6.694], [3.449, 4.457, 9.652], [9.82, 8.468, 9.967], [0.223, 9.27, 12.29], [9.619, 8.668, 8.388], [2.504, 10.096, 6.956], [2.319, 4.42, 5.7], [2.261, 8.677, 6.153], [0.765, 8.012, 6.093], [6.872, 6.616, 10.085], [1.303, 0.606, 6.583], [10.314, 9.224, 5.482], [8.825, 7.475, 12.241], [5.412, 8.695, 6.376], [7.575, 3.194, 5.624], [6.845, 0.624, 15.237], [5.298, 10.396, 11.456], [4.976, 4.718, 10.106], [6.518, 6.231, 15.533], [10.041, 2.77, 13.116], [9.892, 3.818, 9.887], [4.936, 7.294, 7.119], [6.354, 5.179, 10.808], [2.321, 2.883, 11.973], [6.409, 2.52, 7.926], [6.594, 1.3, 8.987], [6.242, 6.45, 7.566], [0.885, 3.524, 12.5], [8.523, 5.543, 8.546], [10.133, 8.002, 11.498], [10.264, 0.127, 6.367], [8.118, 1.654, 9.526], [3.46, 3.42, 13.031], [2.631, 9.801, 14.363], [6.207, 5.622, 12.334], [5.143, 6.741, 14.781], [9.132, 2.937, 6.03], [0.816, 5.0, 5.954], [6.099, 10.469, 8.177], [2.397, 8.146, 10.53], [6.217, 2.586, 6.301], [9.75, 4.507, 8.42], [3.208, 6.522, 12.528], [9.269, 3.171, 7.634], [0.504, 5.069, 7.552], [4.152, 6.164, 6.242], [0.719, 6.55, 5.39], [4.372, 9.66, 10.353], [3.755, 4.588, 6.473], [6.461, 2.42, 17.525], [2.544, 9.824, 8.548], [3.454, 4.271, 8.037], [0.651, 6.73, 11.667], [7.463, 6.754, 8.559], [7.396, 3.95, 10.644], [9.143, 2.282, 11.849], [3.888, 0.28, 6.553], [4.923, 3.544, 5.974], [3.384, 8.791, 9.455], [9.679, 10.195, 7.83], [6.644, 7.678, 19.649], [2.742, 2.47, 21.658], [0.017, 2.462, 21.853], [4.146, 7.712, 22.148], [2.775, 0.714, 23.609], [8.026, 0.714, 23.61], [8.152, 3.048, 15.935], [4.75, 0.607, 12.838], [0.01, 5.959, 21.857], [8.02, 4.213, 23.624], [3.91, 2.333, 17.933], [6.589, 0.824, 19.603], [8.206, 0.937, 16.043], [6.616, 4.379, 19.231], [9.393, 4.209, 22.149], [2.77, 4.211, 23.619], [0.336, 0.707, 23.668], [4.336, 3.797, 15.502], [2.734, 5.956, 21.661], [3.987, 7.756, 19.982], [7.984, 5.957, 21.663], [7.78, 5.973, 19.629], [7.993, 2.473, 21.663], [0.017, 9.457, 21.849], [1.436, 0.692, 19.888], [9.925, 7.626, 16.232], [1.484, 2.462, 23.241], [8.023, 7.71, 23.614], [3.928, 9.448, 17.953], [5.582, 7.717, 23.678], [5.201, 7.864, 18.262], [1.246, 0.077, 13.262], [1.239, 5.657, 18.298], [9.144, 4.179, 20.009], [4.146, 4.213, 22.148], [6.735, 2.465, 23.245], [5.263, 9.461, 21.856], [6.986, 9.56, 14.766], [9.11, 0.696, 19.971], [8.993, 2.535, 17.926], [9.194, 7.823, 20.033], [3.508, 4.194, 19.978], [5.237, 0.578, 15.769], [0.332, 7.71, 23.673], [7.636, 2.578, 19.412], [5.586, 0.713, 23.671], [9.398, 7.708, 22.145], [5.579, 4.213, 23.677], [7.782, 9.539, 19.531], [4.152, 0.715, 22.144], [2.771, 7.71, 23.616], [6.73, 5.962, 23.248], [5.268, 2.466, 21.855], [10.275, 4.284, 18.225], [5.26, 5.965, 21.862], [2.494, 9.485, 19.49], [2.741, 9.46, 21.66], [2.816, 6.055, 19.472], [10.445, 7.759, 18.286], [4.269, 6.036, 17.985], [1.483, 9.457, 23.241], [1.057, 2.717, 18.449], [7.993, 9.46, 21.661], [2.694, 2.327, 19.546], [0.329, 4.209, 23.675], [9.403, 0.709, 22.143], [6.733, 9.462, 23.242], [3.973, 0.665, 19.918], [1.5, 7.704, 19.674], [1.479, 5.957, 23.245], [9.105, 6.069, 18.214], [5.196, 0.713, 18.078], [10.49, 0.776, 18.506], [1.707, 5.633, 14.843], [7.777, 6.815, 14.667], [6.771, 4.68, 16.02], [0.025, 1.468, 13.975], [10.153, 5.871, 14.802], [3.434, 5.332, 14.156], [6.651, 7.143, 16.903], [4.642, 9.257, 14.21], [9.147, 3.726, 14.08], [4.701, 2.308, 14.25], [5.067, 3.98, 17.372], [2.808, 3.191, 10.448], [1.038, 9.559, 18.031], [6.745, 2.087, 14.451], [9.034, 9.335, 17.976], [6.485, 9.527, 17.825], [8.127, 8.566, 16.261], [9.708, 4.337, 16.343], [7.001, 7.37, 12.734]]}, "structure_after_r2SCAN": {"cell_angstrom": [10.5, 10.5, 29.0], "elements": "O Si O O Si O O O O O O O Si Si O O Si Si O O Si O O O O O O Si Si O Si Si O Si Si Si O Si O O O Si Si O O O O O Si Si O O Si Si O O O O O O Si O O O O Si O O O O Si O O O O Hf O O Hf O O O O O O O Hf O O O O O O Hf O O O O Hf O O O Hf Hf O O Hf Hf O O O O O O O O Hf O Hf O Hf Hf O Hf O Hf O Hf O Hf Hf O Hf O O Hf O Hf Hf O O Hf O Hf Sc O O O O Gd Sc O Gd O Sc Sc O O O O O Sc O Sc", "tags": "11101010001001110000010010011111101100010101111100010010000101001011001012222211221111222121212211221211112221111112122212222121211121212221121111111111111111111111", "positions_angstrom": [[2.404, 5.547, 10.068], [2.253, 6.698, 11.186], [2.175, 1.241, 12.039], [10.174, 3.996, 5.322], [8.638, 2.851, 10.421], [6.128, 1.006, 5.8], [5.864, 1.122, 10.439], [4.032, 7.667, 8.423], [0.287, 7.834, 7.638], [8.171, 8.088, 7.987], [6.04, 9.173, 12.127], [9.475, 1.37, 5.713], [5.433, 10.312, 6.694], [3.436, 4.394, 9.633], [9.849, 8.497, 9.966], [0.238, 9.24, 12.358], [9.619, 8.668, 8.388], [2.504, 10.096, 6.956], [2.319, 4.42, 5.7], [2.261, 8.677, 6.153], [0.765, 8.012, 6.093], [6.87, 6.58, 10.106], [1.303, 0.606, 6.583], [10.314, 9.224, 5.482], [8.888, 7.382, 12.163], [5.412, 8.695, 6.376], [7.575, 3.194, 5.624], [6.99, 1.052, 15.007], [5.268, 10.451, 11.413], [4.953, 4.689, 10.104], [6.535, 6.63, 15.313], [10.107, 2.797, 12.992], [9.881, 3.806, 9.881], [4.936, 7.294, 7.119], [6.342, 5.096, 10.799], [2.348, 2.842, 11.863], [6.409, 2.52, 7.926], [6.594, 1.3, 8.987], [6.242, 6.45, 7.566], [0.917, 3.515, 12.307], [8.523, 5.543, 8.546], [10.179, 8.02, 11.476], [10.264, 0.127, 6.367], [8.126, 1.589, 9.509], [3.461, 3.528, 12.851], [2.69, 9.892, 14.366], [6.225, 5.548, 12.327], [5.158, 7.056, 14.54], [9.132, 2.937, 6.03], [0.816, 5.0, 5.954], [6.099, 10.469, 8.177], [2.266, 8.09, 10.369], [6.217, 2.586, 6.301], [9.75, 4.507, 8.42], [3.363, 6.634, 12.302], [9.269, 3.171, 7.634], [0.504, 5.069, 7.552], [4.152, 6.164, 6.242], [0.719, 6.55, 5.39], [4.298, 9.63, 10.408], [3.755, 4.588, 6.473], [6.507, 2.889, 17.268], [2.544, 9.824, 8.548], [3.454, 4.271, 8.037], [0.698, 6.734, 11.72], [7.463, 6.754, 8.559], [7.378, 3.874, 10.6], [9.174, 2.202, 11.795], [3.888, 0.28, 6.553], [4.923, 3.544, 5.974], [3.358, 8.782, 9.44], [9.679, 10.195, 7.83], [6.724, 8.181, 19.312], [2.808, 3.01, 21.226], [0.083, 3.001, 21.421], [4.212, 8.251, 21.716], [2.841, 1.253, 23.177], [8.092, 1.253, 23.178], [8.204, 3.53, 15.626], [4.777, 0.715, 12.774], [0.076, 6.498, 21.426], [8.086, 4.752, 23.192], [3.95, 2.796, 17.564], [6.684, 1.333, 19.292], [8.314, 1.457, 15.826], [6.693, 4.905, 18.865], [9.459, 4.748, 21.717], [2.836, 4.75, 23.187], [0.402, 1.246, 23.236], [4.465, 4.128, 15.243], [2.8, 6.496, 21.229], [4.034, 8.28, 19.601], [8.05, 6.496, 21.231], [7.865, 6.504, 19.209], [8.059, 3.012, 21.231], [0.083, 9.996, 21.418], [1.502, 1.242, 19.439], [10.139, 8.063, 15.742], [1.55, 3.001, 22.809], [8.089, 8.249, 23.182], [3.972, 9.943, 17.569], [5.648, 8.256, 23.246], [5.266, 8.392, 17.956], [1.274, 0.09, 13.293], [1.278, 6.206, 17.916], [9.227, 4.755, 19.593], [4.212, 4.752, 21.716], [6.801, 3.004, 22.814], [5.329, 10.001, 21.425], [7.163, 10.017, 14.52], [9.194, 1.208, 19.525], [9.056, 3.109, 17.566], [9.29, 8.331, 19.627], [3.588, 4.723, 19.53], [5.374, 0.991, 15.552], [0.398, 8.249, 23.241], [7.705, 3.085, 19.048], [5.652, 1.252, 23.239], [9.464, 8.247, 21.714], [5.645, 4.752, 23.245], [7.878, 10.029, 19.12], [4.218, 1.254, 21.713], [2.837, 8.249, 23.184], [6.796, 6.501, 22.817], [5.334, 3.005, 21.424], [10.316, 4.846, 17.786], [5.326, 6.504, 21.43], [2.536, 10.026, 19.065], [2.807, 10.0, 21.228], [2.868, 6.587, 19.061], [10.55, 8.254, 17.854], [4.319, 6.578, 17.613], [1.549, 9.996, 22.809], [1.117, 3.294, 18.028], [8.059, 9.999, 21.229], [2.731, 2.866, 19.126], [0.395, 4.748, 23.243], [9.469, 1.248, 21.711], [6.799, 10.001, 22.811], [4.023, 1.191, 19.542], [1.58, 8.248, 19.238], [1.545, 6.496, 22.813], [9.153, 6.635, 17.762], [5.278, 1.211, 17.789], [10.561, 1.356, 18.046], [1.796, 5.841, 14.616], [7.77, 7.169, 14.403], [6.805, 5.109, 15.815], [0.115, 1.561, 13.932], [10.278, 6.261, 14.244], [3.531, 5.52, 13.958], [6.678, 7.641, 16.602], [4.768, 9.49, 14.255], [9.237, 3.873, 13.824], [4.798, 2.577, 14.063], [5.122, 4.461, 17.143], [2.836, 3.058, 10.324], [1.066, 10.093, 17.617], [6.829, 2.47, 14.159], [9.055, 9.696, 17.526], [6.498, 10.037, 17.573], [8.317, 8.867, 15.803], [9.691, 4.897, 15.941], [6.964, 7.399, 12.433]]}, "run_times": ["melt and quench of 2 cells with the learned potential PET-MAD, 64 runs (164 atoms): 2,049 to 6,253 s each on 4 vCPUs (AMD EPYC, Intel Xeon).", "r²SCAN relaxation in VASP, 128 runs (164 atoms): 1,185 to 4,456 s each on 16 vCPUs (AMD EPYC, Intel Xeon).", "HSE06 single point in VASP, 4 runs (164 atoms): 1,251 to 1,996 s each on 16 vCPUs (AMD EPYC, Intel Xeon)."]}